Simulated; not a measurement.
{"formula": "BiSbF8", "space_group": "P2_1/m", "property": "refractive index and optical absorption", "method": {"name": "r²SCAN+rVV10 by independent particles, moved to HSE06's gap, without excitons, local fields, phonons or spin–orbit coupling", "program": "dft", "known_error": "In our tests on 54 crystals with direct gaps over 1.2 eV, it missed the refractive index measured below the gap by 3% on average, while Abbe numbers were about a quarter too high, and absorption near the edge was often only half the measured."}, "notes": ["Local fields would lower the index and the absorption most for light polarised perpendicular to its layers. In our tests on four layered semiconductors, that index less the one within the layers was 0.2 to 0.6 too high, so a large birefringence may be half the real one, and a small one many times too small or of the wrong sign. If p, d or f levels of Bi and Sb form a band edge, spin–orbit coupling mixes them, which can brighten a weak or forbidden transition, though not one that parity forbids, and can shrink the spread between polarisations.", "The onsets share the error of HSE06's gap. In our tests on 56 compounds of Tl, Pb or Bi, HSE06 without spin–orbit coupling missed the measured gap by 0.5 eV on average, and was usually too wide.", "Coordinates of k are in the reciprocal axes of the conventional cell.", "The remaining notes are on the crystal's structure and ground state.", "Without spin–orbit coupling, the gap in r²SCAN+rVV10 of a compound of Pb, Bi or Po can be far wider than the real one, as it is in PbTe and Bi₂Te₃.", "With spin–orbit coupling a gap in r²SCAN+rVV10 is usually too narrow, so it needn't be nearer the real one than the gap without."], "caution": "Some of these results are doubtful; see the notes after them.", "structure": {"cell": {"a": 6.265, "b": 6.631, "c": 7.128, "beta": 105.08}, "sites": [["Bi", "2e", 0.0764, 0.25, 0.4198], ["Sb", "2e", 0.6902, 0.25, 0.8118], ["F", "2e", -0.0454, 0.25, 0.7208], ["F", "2e", 0.446, 0.25, -0.0863], ["F", "2e", 0.506, 0.25, 0.5545], ["F", "2e", 0.8831, 0.25, 0.0679], ["F", "4f", 0.1954, 0.5309, 0.6088], ["F", "4f", 0.2868, 0.4659, 0.1986]], "relaxed_in": "r²SCAN+rVV10", "starting_structure": "a guess, made by putting other elements into another crystal's structure, and relaxing or resizing it with learned potentials"}, "values": {"refractive_index_at_long_wavelengths": 1.6, "electronic_permittivity": 2.56, "refractive_index_at_589_nm": 1.62, "refractive_index_at_589_nm_by_polarisation": {"at 9° from c": 1.6, "nearly perpendicular to the bc plane": 1.61, "along b": 1.64}, "birefringence_at_long_wavelengths": 0.032, "birefringence_at_589_nm": 0.033, "abbe_number": 49, "onset_of_direct_absorption_at_1_per_μm_eV": 5.62, "onset_above_band_gap_eV": 0.43, "onset_of_direct_absorption_at_10_per_μm_eV": 6.19, "direct_absorption_at_589_nm_per_μm": 0, "efficiency_of_an_ideal_solar_cell_0.5_μm_thick_by_direct_absorption_percent": 0.0}, "ground_state": {"method": "r²SCAN+rVV10", "program": "dft", "energy_above_hull_meV_per_atom": 0, "magnetic_order": "none"}, "notes_on_the_results": {"notes": ["Every transition is moved up by 0.94 eV, which makes the least direct gap 5.29 eV, as in HSE06. The band gap in HSE06 is 5.19 eV, and without phonons nothing is absorbed between the two.", "The transition across r²SCAN+rVV10's least direct gap, at the zone-boundary point k = (0, 0, 0.5), is forbidden or nearly so: its Kane energy 2|p|²/m is under 0.01 eV. The first transition at that point whose mean Kane energy is 1 eV or more lies 0.93 eV higher.", "Direct absorption that is under 1 per μm, but can still matter in a thick piece, begins at the least direct gap of 5.29 eV.", "Some polarisation reaches 1 per μm at 5.53 eV, and at 5.86 eV all of them do, a spread of 0.33 eV. The first polarisation lies along c and the last nearly perpendicular to the bc plane, 86° apart.", "Up to 12 eV, the mean ε₂, smoothed, has peaks of 1.1 at 6.4 eV, 3.7 at 8.2 eV, 3.0 at 9.2 eV and 2.7 at 11.1 eV.", "Spin–orbit coupling, which is left out, narrows the least direct gap by 0.25 eV, and may move the onsets by as much.", "The remaining notes are on the crystal's structure and ground state.", "The crystal's relaxation moved far from the starting structure.", "An estimate puts this formula's other structure higher. It rests on a stored DFT result in the DFT code's r²SCAN+D4, shifted by a fit to the scale of the DFT code's r²SCAN+rVV10. Only the shift depends on a structure that a learned potential relaxed."]}, "run_times": {"this_property": ["HSE06 single point with band energies (20 atoms, 3×3×3 k-mesh, bands at 8 k-points): 38 s on 16 vCPUs (AMD EPYC).", "r²SCAN+rVV10 single point with independent-particle optics (20 atoms, 60 k-points, 61 empty bands): 22 min on 4 vCPUs (AMD EPYC).", "r²SCAN+rVV10 single point with independent-particle optics (20 atoms, 60 k-points, 1 k-point for the optics, 36 empty bands): 12 s on 16 vCPUs (AMD EPYC).", "Together these used 1.7 vCPU-hours."]}}